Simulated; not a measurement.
{"formula": "La2MgAl7", "space_group": "P-4m2", "property": "electric field gradients and quadrupole couplings", "method": {"name": "r²SCAN", "program": "dft", "known_error": "In our tests on 74 crystals, 83 quadrupole couplings of various elements lay typically 10% from the measured ones, and within 25% four times in five, though small ones can be far off."}, "notes": ["The gradients are for atoms at rest. Vzz is the tensor's principal value of largest size. A coupling is the size of eQVzz/h, for the isotope's tabulated quadrupole moment Q (Stone, IAEA, INDC(NDS)-0833, 2021). A site's number counts its element's sites in the structure's order."], "caution": "Some of these results are doubtful; see the notes after them.", "structure": {"cell": {"a": 4.384, "c": 11.359}, "sites": [["La", "2g", 0, 0.5, 0.2587], ["Mg", "1a", 0, 0, 0], ["Al", "1b", 0.5, 0.5, 0], ["Al", "1c", 0.5, 0.5, 0.5], ["Al", "1d", 0, 0, 0.5], ["Al", "2g", 0, 0.5, 0.6327], ["Al", "2g", 0, 0.5, 0.8575]], "relaxed_in": "r²SCAN", "starting_structure": "a calculated one from the Alexandria database"}, "values": {"sites": {"La": {"Vzz_1e21_V_per_m2": 5.1, "asymmetry": 0.56, "isotope": "139La", "quadrupole_coupling_size_MHz": 25.4, "highest_NQR_line_MHz": 5.26}, "Mg": {"Vzz_1e21_V_per_m2": -1.12, "asymmetry": 0.0, "isotope": "25Mg", "quadrupole_coupling_size_MHz": 5.39, "highest_NQR_line_MHz": 1.62}, "Al1": {"Vzz_1e21_V_per_m2": -0.5, "asymmetry": 0.0, "Vzz_axis": "along c", "isotope": "27Al", "quadrupole_coupling_size_MHz": 1.78, "highest_NQR_line_MHz": 0.535}, "Al2": {"Vzz_1e21_V_per_m2": -1.79, "asymmetry": 0.0, "Vzz_axis": "along c", "isotope": "27Al", "quadrupole_coupling_size_MHz": 6.33, "highest_NQR_line_MHz": 1.9}, "Al3": {"Vzz_1e21_V_per_m2": -1.81, "asymmetry": 0.0, "Vzz_axis": "along c", "isotope": "27Al", "quadrupole_coupling_size_MHz": 6.43, "highest_NQR_line_MHz": 1.93}, "Al4": {"Vzz_1e21_V_per_m2": 0.03}, "Al5": {"Vzz_1e21_V_per_m2": -0.66, "asymmetry": 0.26, "Vzz_axis": "at right angles to c", "isotope": "27Al", "quadrupole_coupling_size_MHz": 2.32, "highest_NQR_line_MHz": 0.688}}}, "ground_state": {"method": "r²SCAN", "program": "dft", "energy_above_hull_meV_per_atom": 18, "magnetic_order": "none"}, "notes_on_the_results": {"notes": ["By Löwdin's projections, Al2's p orbital along the axis of Vzz holds 0.80 electrons, and the two across it 0.66 each on average; Al3's p orbital along the axis of Vzz holds 0.80 electrons, and the two across it 0.67 each on average; Al5's p orbital along the axis of Vzz holds 1.00 electrons, and the two across it 0.80 each on average. These counts move charge from anions to cations, so they compare only between sites with like neighbours, and to about 0.03 electron. In our tests an imbalance of under 0.2 electron followed the gradient poorly.", "At La and Mg, a coarser mesh of k-points may change the gradient by up to a quarter, or by 0.04 × 10²¹ V/m² where it is small.", "At Al4 the asymmetry comes out as 0.97, and 27Al's coupling and highest NQR line as 0.114 and 0.03 MHz. Only Vzz is given as a value, and it shows only that the gradient is near zero, since in a metal so small a one may be mostly the k-mesh's noise.", "Where the asymmetry is near 1, Vzz's sign and axis say little."]}, "run_times": {"this_property": ["r²SCAN single point with electric field gradients, 2 runs (10 atoms): 8 s (864 k-points) and 11 s (1,690 k-points) on 16 vCPUs (AMD EPYC).", "r²SCAN single point (10 atoms, 384 k-points): 22 s on 4 vCPUs (AMD EPYC).", "Together these used 6.5 vCPU-minutes."]}}